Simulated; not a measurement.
{"formula": "C8H8N2O2S4Zn", "space_group": "P-1", "property": "refractive index and optical absorption", "method": {"name": "r²SCAN+rVV10 by independent particles, moved to HSE06's gap, without excitons, local fields, phonons or spin–orbit coupling", "program": "dft", "known_error": "In our tests on three crystals of molecules or rare-gas atoms the refractive index was 6 to 9% too high, partly because their relaxed cells are denser than the measured ones."}, "notes": ["Local fields, which are strong in a molecule or a molecular ion, would lower the index most along its bonds, and can halve the birefringence, though they hardly changed a carbonate's.", "The onsets rest on HSE06's gap, which is too narrow in such crystals, and leave out excitons, which lower a real edge and so take back much of that error, or reverse it. In our two tests, that gap lay 0.3 and 0.4 eV above the measured edge of absorption.", "Coordinates of k are in the reciprocal axes of the conventional cell.", "The remaining notes are on the crystal's structure and ground state.", "In a crystal of molecules, the gap in r²SCAN+rVV10 was typically 35 to 45% narrower than by G₀W₀ in our tests."], "values": {"refractive_index_at_long_wavelengths": 1.91, "electronic_permittivity": 3.66, "refractive_index_at_589_nm": 1.98, "refractive_index_at_589_nm_by_polarisation": {"at 32° from a": 1.89, "at 14° from b": 1.9, "at 39° from c": 2.15}, "birefringence_at_long_wavelengths": 0.236, "birefringence_at_589_nm": 0.258, "abbe_number": 17, "onset_of_direct_absorption_at_1_per_μm_eV": 3.9, "onset_above_band_gap_eV": 0.05, "onset_of_direct_absorption_at_10_per_μm_eV": 3.94, "direct_absorption_at_589_nm_per_μm": 0, "efficiency_of_an_ideal_solar_cell_0.5_μm_thick_by_direct_absorption_percent": 0.1}, "structure": {"cell": {"a": 7.475, "b": 7.546, "c": 11.647, "alpha": 103.56, "beta": 96.14, "gamma": 107.02}, "sites": [["N", "2i", 0.1174, 0.2689, 0.0161], ["N", "2i", 0.238, 0.465, 0.4829], ["H", "2i", 0.0096, 0.9785, 0.7386], ["H", "2i", 0.0565, 0.1551, 0.5706], ["H", "2i", 0.2435, 0.1101, 0.5005], ["H", "2i", 0.2751, 0.1776, 0.6598], ["H", "2i", 0.383, 0.0902, 0.8341], ["H", "2i", 0.4282, 0.149, 0.9937], ["H", "2i", 0.4626, 0.5548, 0.7619], ["H", "2i", 0.4581, 0.335, 0.9233], ["Zn", "2i", 0.1185, 0.4637, 0.2492], ["C", "2i", 0.0147, 0.0705, 0.826], ["C", "2i", 0.0689, 0.7506, 0.9932], ["C", "2i", 0.1685, 0.1709, 0.9149], ["C", "2i", 0.2112, 0.1999, 0.5782], ["C", "2i", 0.2863, 0.4058, 0.5829], ["C", "2i", 0.3128, 0.6554, 0.4949], ["C", "2i", 0.3706, 0.187, 0.9161], ["C", "2i", 0.4011, 0.5571, 0.6743], ["O", "2i", 0.129, 0.339, 0.382], ["O", "2i", 0.2455, 0.3736, 0.1153], ["S", "2i", 0.1661, 0.648, 0.8808], ["S", "2i", 0.1905, 0.8988, 0.132], ["S", "2i", 0.2827, 0.7577, 0.3816], ["S", "2i", 0.4467, 0.7708, 0.6364]], "relaxed_in": "r²SCAN+rVV10", "starting_structure": "a measured one from the Crystallography Open Database"}, "ground_state": {"method": "r²SCAN+rVV10", "program": "dft", "energy_above_hull_meV_per_atom": 345, "magnetic_order": "none"}, "notes_on_the_results": {"notes": ["Every transition is moved up by 0.79 eV, which makes the least direct gap 3.90 eV, as in HSE06. The band gap in HSE06 is 3.85 eV, and without phonons nothing is absorbed between the two.", "The transition across r²SCAN+rVV10's least direct gap, at a point near k = (−0.44, 0.32, 0.22), is weak: its Kane energy 2|p|²/m is 0.32 eV, as a mean over polarisations. The first transition at that point whose mean Kane energy is 1 eV or more lies 1.37 eV higher. But absorption is strong just above that gap, so the transition across the least direct gap doesn't describe the edge.", "The polarisations' onsets lie close together: their spread, from where one reaches 1 per μm to where all do, is 0.07 eV.", "Up to 11 eV, the mean ε₂, smoothed by 0.1 eV, has peaks of 4.3 at 4.3 eV, 4.3 at 5.2 eV and 3.3 at 8.1 eV."]}, "run_times": {"this_property": ["HSE06 single point with band energies (50 atoms, 12 k-points, bands at 9 k-points): 50 s on 32 vCPUs (Intel Xeon).", "r²SCAN+rVV10 single point with independent-particle optics (50 atoms, 40 k-points, 20-point k-mesh for the optics, 233 bands, k·p interpolation between the k-points): 2.1 min on 16 vCPUs (Intel Xeon).", "r²SCAN+rVV10 single point with independent-particle optics (50 atoms, 40 k-points, 1 k-point for the optics, 74 empty bands): 30 s on 16 vCPUs (AMD EPYC).", "Together these used 68 vCPU-minutes."]}}